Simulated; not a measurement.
{"formula": "InHfF6", "space_group": "Fm-3m", "property": "altermagnetism and spin splitting", "method": {"name": "r²SCAN", "program": "dft", "known_error": "Its classing of a given order agreed with a second analysis for all 137 antiferromagnets in our tests, so it is as sure as the calculated order and structure."}, "notes": ["In the calculated order, spins are opposed in half of the In–In pairs at 6.09 Å and in all at 8.62 Å. The real crystal's pattern can be another.", "The values leave out spin–orbit coupling.", "The remaining notes are on the crystal's structure and ground state.", "r²SCAN can choose the wrong magnetic order, or give one to a crystal that really has none."], "caution": "The crystal's structure or ground state is in some doubt; see the notes after the results.", "values": {"is_altermagnet": false, "largest_spin_moment_within_a_sphere_μB": 0.24}, "structure": {"cell": {"a": 8.618}, "sites": [["In", "4a", 0, 0, 0], ["Hf", "4b", 0.5, 0.5, 0.5], ["F", "24e", 0.2675, 0, 0]], "relaxed_in": "r²SCAN", "starting_structure": "a calculated one from the Alexandria database"}, "ground_state": {"method": "r²SCAN", "program": "dft", "energy_above_hull_meV_per_atom": 166, "magnetic_order": "antiferromagnetic"}, "notes_on_the_results": {"notes": ["It isn't an altermagnet, since a translation takes one spin's atoms to the other's, which makes the two spins' bands the same at every k-point. None of the orders that were searched is one.", "The remaining notes are on the crystal's structure and ground state.", "Where a spin is spread over several atoms, as here, the gap in r²SCAN was typically about half of HSE06's in our tests."]}}